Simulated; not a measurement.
{"series": "Wet etching by water, with 3 further water molecules: Si(NH₂)₂ in a ring of NH and SiH₂", "what_changes": "the ring's size", "about": "These values are gathered from the members' own records, and the series may have further members that aren't given here. A pair of members is compared in the methods that have both. The methods disagree on it if two put it in opposite orders, each by more than any stated margin, and it's otherwise too close to tell if one is within that margin. Signs are counted likewise. A percentage is null where the mean size is within the margin. Agreement between methods doesn't show that they're right.", "quantities": [{"quantity": "the free-energy barrier at 25 °C, in kJ/mol, as the largest rise from the separate reactants, their complex or an intermediate", "methods_and_checks": ["Each cluster is a free molecule, whose name gives the bond that breaks after a dash, or as atoms 1 and 2 of its SMILES, and one step's rate isn't a film's etch rate. The functionals' values are def2-TZVPD single points by PySCF 2.15.1, in SMD water unless another continuum is named, on B3LYP-D4's structures, which a learned potential proposed, and with B3LYP-D4's vibrations. Any CCSD(T) is Psi4 1.11's DLPNO, with MP2's correction to the basis limit and ωB97M-V's solvation. The separate reactants are the cluster alone, and the etchant with its waters, each at 1 mol/L but for water, which is pure. Every method's barrier is along the path whose top is the lowest found by ωB97M-V, though it may start from a minimum beside that path, and every method's highest free energy is on that same path, which needn't be the lowest by the other methods. These calculations missed their check against measurements. ωB97M-V's barriers are 13 kJ/mol (17%) off on average for molecules in water, and order 49 of 53 clearly different pairs rightly, but its differences are about as far off as the measured ones are large. Against films' etch rates it's 27 kJ/mol (30%) off for Si, Ge and their compounds, and 44 (54%) too low for metals' oxides. It orders only 24 of 35 clear pairs of films rightly, and wrongly makes nitride faster than silica in dilute HF, and Ge slower than Si in H₂O₂."], "members": [{"member": "Si(NH₂)₂–NH in the ring Si(NH₂)₂NH(SiH₂NH)", "note": "Associative.", "ωB97M-V": 73.5, "PBE0-D3(BJ)": 66.5, "r²SCAN-D4": 61.1, "LC-ωPBE-D3(BJ)": 69.7, "CCSD(T)": 83.3, "ωB97M-V in C-PCM": 77.7}, {"member": "Si(NH₂)₂–NH in the ring Si(NH₂)₂NH(SiH₂NH)₂", "note": "Associative.", "ωB97M-V": 78.9, "PBE0-D3(BJ)": 73.3, "r²SCAN-D4": 67.1, "LC-ωPBE-D3(BJ)": 75.6, "ωB97M-V in C-PCM": 81.9}, {"member": "Si(NH₂)₂–NH in the ring Si(NH₂)₂NH(SiH₂NH)₃", "note": "Associative.", "ωB97M-V": 85.1, "PBE0-D3(BJ)": 76.9, "r²SCAN-D4": 73.6, "LC-ωPBE-D3(BJ)": 79.2, "ωB97M-V in C-PCM": 87.9}], "agreement": {"margin": 4.0, "all methods": {"on_each_member's_sign": {"agree": 3, "disagree": 0}, "on_each_pair's_order": {"agree": 2, "disagree": 0, "too_close_to_tell": 1}}, "PBE0-D3(BJ) against ωB97M-V": {"on_each_member's_sign": {"agree": 3, "disagree": 0}, "on_each_pair's_order": {"agree": 2, "disagree": 0, "too_close_to_tell": 1}, "mean_difference": -6.93, "mean_absolute_difference_as_percent_of_the_mean_size": 8.8, "mean_absolute_difference_in_changes_between_members_as_percent_of_their_mean_size": 22.4}, "r²SCAN-D4 against ωB97M-V": {"on_each_member's_sign": {"agree": 3, "disagree": 0}, "on_each_pair's_order": {"agree": 3, "disagree": 0}, "mean_difference": -11.9, "mean_absolute_difference_as_percent_of_the_mean_size": 15.0, "mean_absolute_difference_in_changes_between_members_as_percent_of_their_mean_size": 7.8}, "LC-ωPBE-D3(BJ) against ωB97M-V": {"on_each_member's_sign": {"agree": 3, "disagree": 0}, "on_each_pair's_order": {"agree": 2, "disagree": 0, "too_close_to_tell": 1}, "mean_difference": -4.33, "mean_absolute_difference_as_percent_of_the_mean_size": 5.5, "mean_absolute_difference_in_changes_between_members_as_percent_of_their_mean_size": 22.4}, "ωB97M-V in C-PCM against ωB97M-V": {"on_each_member's_sign": {"agree": 3, "disagree": 0}, "on_each_pair's_order": {"agree": 3, "disagree": 0}, "mean_difference": 3.33, "mean_absolute_difference_as_percent_of_the_mean_size": 4.2, "mean_absolute_difference_in_changes_between_members_as_percent_of_their_mean_size": 12.1}}}, {"quantity": "the path's highest free energy above the separate reactants at 25 °C, in kJ/mol", "methods_and_checks": ["Each cluster is a free molecule, whose name gives the bond that breaks after a dash, or as atoms 1 and 2 of its SMILES, and one step's rate isn't a film's etch rate. The functionals' values are def2-TZVPD single points by PySCF 2.15.1, in SMD water unless another continuum is named, on B3LYP-D4's structures, which a learned potential proposed, and with B3LYP-D4's vibrations. Any CCSD(T) is Psi4 1.11's DLPNO, with MP2's correction to the basis limit and ωB97M-V's solvation. The separate reactants are the cluster alone, and the etchant with its waters, each at 1 mol/L but for water, which is pure. Every method's barrier is along the path whose top is the lowest found by ωB97M-V, though it may start from a minimum beside that path, and every method's highest free energy is on that same path, which needn't be the lowest by the other methods. These calculations missed their check against measurements. ωB97M-V's barriers are 13 kJ/mol (17%) off on average for molecules in water, and order 49 of 53 clearly different pairs rightly, but its differences are about as far off as the measured ones are large. Against films' etch rates it's 27 kJ/mol (30%) off for Si, Ge and their compounds, and 44 (54%) too low for metals' oxides. It orders only 24 of 35 clear pairs of films rightly, and wrongly makes nitride faster than silica in dilute HF, and Ge slower than Si in H₂O₂."], "members": [{"member": "Si(NH₂)₂–NH in the ring Si(NH₂)₂NH(SiH₂NH)", "ωB97M-V": 73.5, "PBE0-D3(BJ)": 66.5, "r²SCAN-D4": 61.1, "LC-ωPBE-D3(BJ)": 69.7, "CCSD(T)": 83.3, "ωB97M-V in C-PCM": 77.7}, {"member": "Si(NH₂)₂–NH in the ring Si(NH₂)₂NH(SiH₂NH)₂", "ωB97M-V": 78.9, "PBE0-D3(BJ)": 73.3, "r²SCAN-D4": 67.1, "LC-ωPBE-D3(BJ)": 75.6, "ωB97M-V in C-PCM": 81.9}, {"member": "Si(NH₂)₂–NH in the ring Si(NH₂)₂NH(SiH₂NH)₃", "ωB97M-V": 85.1, "PBE0-D3(BJ)": 76.9, "r²SCAN-D4": 73.6, "LC-ωPBE-D3(BJ)": 79.2, "ωB97M-V in C-PCM": 87.9}], "agreement": {"margin": 4.0, "all methods": {"on_each_member's_sign": {"agree": 3, "disagree": 0}, "on_each_pair's_order": {"agree": 2, "disagree": 0, "too_close_to_tell": 1}}, "PBE0-D3(BJ) against ωB97M-V": {"on_each_member's_sign": {"agree": 3, "disagree": 0}, "on_each_pair's_order": {"agree": 2, "disagree": 0, "too_close_to_tell": 1}, "mean_difference": -6.93, "mean_absolute_difference_as_percent_of_the_mean_size": 8.8, "mean_absolute_difference_in_changes_between_members_as_percent_of_their_mean_size": 22.4}, "r²SCAN-D4 against ωB97M-V": {"on_each_member's_sign": {"agree": 3, "disagree": 0}, "on_each_pair's_order": {"agree": 3, "disagree": 0}, "mean_difference": -11.9, "mean_absolute_difference_as_percent_of_the_mean_size": 15.0, "mean_absolute_difference_in_changes_between_members_as_percent_of_their_mean_size": 7.8}, "LC-ωPBE-D3(BJ) against ωB97M-V": {"on_each_member's_sign": {"agree": 3, "disagree": 0}, "on_each_pair's_order": {"agree": 2, "disagree": 0, "too_close_to_tell": 1}, "mean_difference": -4.33, "mean_absolute_difference_as_percent_of_the_mean_size": 5.5, "mean_absolute_difference_in_changes_between_members_as_percent_of_their_mean_size": 22.4}, "ωB97M-V in C-PCM against ωB97M-V": {"on_each_member's_sign": {"agree": 3, "disagree": 0}, "on_each_pair's_order": {"agree": 3, "disagree": 0}, "mean_difference": 3.33, "mean_absolute_difference_as_percent_of_the_mean_size": 4.2, "mean_absolute_difference_in_changes_between_members_as_percent_of_their_mean_size": 12.1}}}, {"quantity": "the free energy of the whole reaction with the neutral reagent, between separate molecules with no explicit water at 25 °C, in kJ/mol", "methods_and_checks": ["Each cluster is a free molecule, whose name gives the bond that breaks after a dash, or as atoms 1 and 2 of its SMILES, and one step's rate isn't a film's etch rate. The functionals' values are def2-TZVPD single points by PySCF 2.15.1, in SMD water unless another continuum is named, on B3LYP-D4's structures, which a learned potential proposed, and with B3LYP-D4's vibrations. Any CCSD(T) is Psi4 1.11's DLPNO, with MP2's correction to the basis limit and ωB97M-V's solvation. The separate reactants are the cluster alone, and the etchant with its waters, each at 1 mol/L but for water, which is pure.", "Against eight measured equilibria, ωB97M-V's net reactions are 28 kJ/mol (109%) too favourable for the four in which HF replaces a borate's OH, and 6 (47%) off on average for the rest."], "members": [{"member": "Si(NH₂)₂–NH in the ring Si(NH₂)₂NH(SiH₂NH)", "ωB97M-V": -87.9, "PBE0-D3(BJ)": -86.2, "r²SCAN-D4": -93.8, "LC-ωPBE-D3(BJ)": -84.6, "CCSD(T)": -86.2, "ωB97M-V in C-PCM": -89.8}, {"member": "Si(NH₂)₂–NH in the ring Si(NH₂)₂NH(SiH₂NH)₂", "ωB97M-V": -29.6, "PBE0-D3(BJ)": -30.7, "r²SCAN-D4": -36.2, "LC-ωPBE-D3(BJ)": -26.7, "CCSD(T)": -25.9, "ωB97M-V in C-PCM": -31.9}, {"member": "Si(NH₂)₂–NH in the ring Si(NH₂)₂NH(SiH₂NH)₃", "ωB97M-V": -17.8, "PBE0-D3(BJ)": -22.6, "r²SCAN-D4": -25.4, "LC-ωPBE-D3(BJ)": -16.0, "CCSD(T)": -14.0, "ωB97M-V in C-PCM": -19.3}], "agreement": {"margin": 4.0, "all methods": {"on_each_member's_sign": {"agree": 3, "disagree": 0}, "on_each_pair's_order": {"agree": 3, "disagree": 0}}, "PBE0-D3(BJ) against ωB97M-V": {"on_each_member's_sign": {"agree": 3, "disagree": 0}, "on_each_pair's_order": {"agree": 3, "disagree": 0}, "mean_difference": -1.4, "mean_absolute_difference_as_percent_of_the_mean_size": 5.6, "mean_absolute_difference_in_changes_between_members_as_percent_of_their_mean_size": 9.3}, "r²SCAN-D4 against ωB97M-V": {"on_each_member's_sign": {"agree": 3, "disagree": 0}, "on_each_pair's_order": {"agree": 3, "disagree": 0}, "mean_difference": -6.7, "mean_absolute_difference_as_percent_of_the_mean_size": 14.9, "mean_absolute_difference_in_changes_between_members_as_percent_of_their_mean_size": 2.4}, "LC-ωPBE-D3(BJ) against ωB97M-V": {"on_each_member's_sign": {"agree": 3, "disagree": 0}, "on_each_pair's_order": {"agree": 3, "disagree": 0}, "mean_difference": 2.67, "mean_absolute_difference_as_percent_of_the_mean_size": 5.9, "mean_absolute_difference_in_changes_between_members_as_percent_of_their_mean_size": 2.1}, "CCSD(T) against ωB97M-V": {"on_each_member's_sign": {"agree": 3, "disagree": 0}, "on_each_pair's_order": {"agree": 3, "disagree": 0}, "mean_difference": 3.07, "mean_absolute_difference_as_percent_of_the_mean_size": 6.8, "mean_absolute_difference_in_changes_between_members_as_percent_of_their_mean_size": 3.0}, "ωB97M-V in C-PCM against ωB97M-V": {"on_each_member's_sign": {"agree": 3, "disagree": 0}, "on_each_pair's_order": {"agree": 3, "disagree": 0}, "mean_difference": -1.9, "mean_absolute_difference_as_percent_of_the_mean_size": 4.2, "mean_absolute_difference_in_changes_between_members_as_percent_of_their_mean_size": 1.1}}}]}